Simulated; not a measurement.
{"formula": "Zr3Cu4", "space_group": "I4/mmm", "property": "plasma frequency and Fermi velocity", "method": {"name": "r²SCAN", "program": "The DFT code and BoltzTraP2 26.3.1", "known_error": "In our tests on 28 metals, its plasma frequencies missed the measured ones by 13% in the median and were mostly too high, most of all in the magnets Fe and FeSn, at 1.7 and 2.6 times the measured."}, "notes": ["BoltzTraP2 interpolated the bands from 456 irreducible k-points. The sums over the Fermi surface are at 300 K, without spin–orbit coupling. The plasma frequency is Drude's, unscreened. All electrons are taken to have one mean free path λ, which isn't calculated. Correlations that make electrons heavier are left out.", "These are the figures of the magnetic order that is given, and can change much with that order."], "caution": "The crystal's structure or ground state is in some doubt; see the notes after the results.", "values": {"plasma_frequency_eV": 3.91, "rms_fermi_velocity_1e5_m_per_s": 5.09, "resistivity_times_mean_free_path_1e-16_ohm_m2": 17.0, "lowest_plasma_frequency_eV": 2.58, "highest_plasma_frequency_eV": 4.43, "resistivity_times_mean_free_path_along_best_axis_1e-16_ohm_m2": 13.4, "resistivity_times_mean_free_path_along_worst_axis_1e-16_ohm_m2": 36.8, "spin_polarisation_of_current_percent": -17}, "structure": {"cell": {"a": 3.298, "c": 21.187}, "sites": [["Zr", "2a", 0, 0, 0], ["Zr", "4e", 0, 0, 0.298], ["Cu", "4e", 0, 0, 0.1284], ["Cu", "4e", 0, 0, 0.4287]], "relaxed_in": "r²SCAN", "starting_structure": "a calculated one from the Alexandria database"}, "ground_state": {"method": "r²SCAN", "program": "dft", "energy_above_hull_meV_per_atom": 54, "magnetic_order": "ferromagnetic", "kind_of_order_is_decided_in_this_method": false}, "notes_on_the_results": {"notes": ["The plasma frequency is 4.43 eV in the ab plane and 2.58 along c, with a root mean square of 3.91.", "The resistivity times λ is 13.4 × 10⁻¹⁶ Ω m² in the ab plane and 36.8 along c, with a harmonic mean of 17.0.", "The mean plasma frequency is 2.52 eV for the majority spin and 2.99 eV for the minority spin, which add in squares. In these sums the two spins have 0.17 and 0.20 states per eV and atom, with root-mean-square velocities of 4.82 and 5.31 × 10⁵ m/s. With one relaxation time, the current's spin polarisation is 17%, in favour of the minority spin.", "The remaining notes are on the crystal's structure and ground state.", "The magnetic order is undecided, since the lowest states are too close to rank with confidence. DFT often gives a metal weak moments that the real one lacks, so this one's may not be real."]}, "run_times": {"this_property": ["r²SCAN single point with band energies, 5 runs (7 atoms, 1,024 k-points, spin-polarised): from 12 s (bands at 72 k-points) to 30 s (bands at 456 k-points) on 16 vCPUs (AMD EPYC), summing to 1.7 min.", "BoltzTraP2, band interpolation and Boltzmann transport, 3 runs (7 atoms, 7 bands): from 6 s (72 irreducible k-points) to 7 s (456 irreducible k-points) on 4 vCPUs (AMD EPYC), summing to 20 s.", "Together these used 29 vCPU-minutes."]}}